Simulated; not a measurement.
{"formula": "HoGa6", "space_group": "P4/nbm", "property": "optical response and colour of a metal", "method": {"name": "r²SCAN", "program": "our DFT code", "known_error": "In our tests on 21 metals, its reflectance near 633 nm missed the measured one by 4 percentage points in the median, but by 19 to 28 in copper, TiN and AuAl₂, and in an earlier test by 38 in VN."}, "notes": ["The spectrum is that of independent particles, without local fields or spin–orbit coupling. The free electrons' damping isn't calculated, but taken as 0.1 eV. The transitions between bands are smeared by 0.1 eV, and their lifetimes, which would smooth peaks and dips, are left out.", "A reflectance is a flat surface's at normal incidence, and the colour is that of its mirror reflection in daylight. They and ε are means over polarisations. The film is free-standing and has that mean ε, and the sunlight is AM1.5G. The sphere is far smaller than the wavelength, and a value for a range is a mean over photon energy.", "The 4f electrons of Ho are held in the core, so every transition from or to them is missing.", "The lowest plasmon is taken as the first energy at which ε₁ rises through zero with an ε₂ under 2, or under 5 if that zero is sharp. The strongest peak of energy loss can lie far higher. Over 8 eV ε₁ often grazes zero, so the plasmon can be many eV wide, and another zero could have counted. Its energy hasn't been tested against measurement.", "The remaining notes are on the crystal's structure and ground state.", "Ho is calculated as trivalent, with its 4f electrons held in the core, so their moment and levels are left out. Its PAW file is pslibrary's, regenerated with an added f projector that was set by agreement with VASP."], "values": {"unscreened_plasma_energy_of_free_electrons_eV": 4.68, "least_unscreened_plasma_energy_over_polarisations_eV": 3.16, "polarisation_of_plasmon_and_onset": "across c", "lowest_plasmon_eV": 14.19, "interband_onset_eV": null, "reflectance_percent": {"450 nm": 67, "550 nm": 64, "633 nm": 66, "650 nm": 66}, "permittivity_at_633_nm": {"ε1": -1.4, "ε2": 38}, "interband_ε2": {"0.5 eV": 40, "0.75 eV": 41, "1 eV": 39, "1.25 eV": 44, "1.5 eV": 48, "2 eV": 37, "3 eV": 29, "5 eV": 6.1}, "plasmonic_quality_−ε1/ε2_at_633_nm": 0.04, "colour_CIELAB": {"L*": 84, "a*": 2, "b*": -2, "C*": 3}, "sunlight_absorbed_by_an_opaque_piece_percent": 34, "daylight_through_a_10_nm_film_percent": 11, "width_of_hyperbolic_range_eV": 0.0, "absorption_of_a_small_sphere_in_water_um2_per_um3": {"400 to 700 nm": 7.6, "700 to 1350 nm": 2.5}, "mean_interband_ε2_from_800_to_2500_nm": 42}, "structure": {"origin_choice": 2, "cell": {"a": 5.908, "c": 7.48}, "sites": [["Ho", "2c", 0.75, 0.25, 0], ["Ga", "4g", 0.25, 0.25, 0.1615], ["Ga", "8m", 0.0676, 0.9324, 0.3506]], "relaxed_in": "r²SCAN", "starting_structure": "a calculated one from the Materials Project"}, "ground_state": {"method": "r²SCAN", "program": "our DFT code", "energy_above_hull_meV_per_atom": 0, "magnetic_order_without_4f_moments": "none"}, "notes_on_the_results": {"notes": ["The free electrons' plasma energy is 4.68 eV (5.3 across c and 3.2 along c). The plasmon is given for light polarised across c, where the crystal conducts best. That polarisation's ε₁ first rises through zero at 0.87 eV, but with an ε₂ of 50 that is too damped to count as a plasmon. The lowest zero that is sharp, or has little loss, is the plasmon at 14.19 eV.", "Up to 8 eV, the mean ε₂ of the transitions between bands has a local peak of 49 at 1.5 eV. For light polarised across c, the ε₂ of the transitions between bands is already over 1 at 0.3 eV, the lowest energy that is looked at, so no onset is given. A clear window, in which it stays under 1 just above the plasmon, is looked for only where the plasmon lies under 5 eV.", "At 633 nm, by axis, ε is −11 + 36i across c and 19 + 41i along c. Depending on the polarisation, it reflects 68% across c and 61% along c, a contrast of 8 points by the unrounded values.", "The absorption of a small sphere of it in water has no strong, clear peak between 0.5 and 5 eV, but rises to 45 μm² per μm³ by 5 eV. The sphere's plasmon needs ε₁ near −3.5 and a small ε₂.", "From 1.45 eV to 2.76 eV, ε₁ is negative for one polarisation and positive for another, and that is the widest of several such stretches. But to count as hyperbolic it has to be larger in size than ε₂ in both, and no such range is 0.05 eV wide. Within that stretch it comes nearest at 2.08 eV, where ε is −11 + 32i across c and 15 + 43i along c."]}, "run_times": {"this_property": ["Our DFT code, r²SCAN single point with independent-particle optics (14 atoms, 256 k-points, 86 empty bands): 42 min on 4 vCPUs (AMD EPYC)."]}}